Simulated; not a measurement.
{"formula": "C8H14B2F8N2", "space_group": "P2_1/c", "property": "effective masses", "method": {"name": "r²SCAN+rVV10 without spin–orbit coupling or phonons, as the bare bands' conductivity masses, averaged over each edge's carriers at 300 K", "program": "The DFT code and BoltzTraP2 26.3.1"}, "notes": ["A carrier's mass is the harmonic mean over directions.", "The distance to the next band is the least at one k-point, among the states within 0.1 eV of the edge.", "A density-of-states mass gives the effective density of states at 300 K, and can lie under the conductivity mass where a band isn't parabolic.", "Values are capped at 50 mₑ. A heavier mass is only rough, and the interpolation's noise can make it far too light.", "Coordinates of k are in the reciprocal axes of the conventional cell.", "The remaining notes are on the crystal's structure and ground state.", "In a crystal of molecules, the gap in r²SCAN+rVV10 was typically 35 to 45% narrower than by G₀W₀ in our tests."], "values": {"electron_mass_mₑ": 19, "electron_masses_by_direction_mₑ": {"along b": 12, "at 6° from a": 18, "at 6° from the normal to the ab plane": 38}, "electron_density_of_states_mass_mₑ": 8.6, "effective_density_of_conduction_states_at_300_K_per_cm3": 6.4e+20, "conduction_bottom_at": "zone-boundary point k = (0.5, 0, 0)", "distance_to_the_next_conduction_band_eV": 0.0, "hole_mass_mₑ": 33, "hole_masses_by_direction_mₑ": {"along b": 17, "at 18° from the normal to the ab plane": "over 50", "at 18° from a": "over 50"}, "hole_density_of_states_mass_mₑ": 13, "effective_density_of_valence_states_at_300_K_per_cm3": 1.2e+21, "valence_top_at": "zone-boundary point k = (0.5, 0, 0)", "distance_to_the_next_valence_band_eV": 0.0}, "structure": {"cell": {"a": 9.204, "b": 5.946, "c": 13.474, "beta": 121.24}, "sites": [["C", "4e", 0.0572, 0.1326, 0.0948], ["C", "4e", 0.0966, 0.5233, 0.4523], ["C", "4e", 0.3044, 0.0996, 0.5078], ["C", "4e", 0.3161, 0.2253, 0.0937], ["H", "4e", 0.1052, 0.2383, 0.1706], ["H", "4e", 0.1751, 0.5368, 0.4146], ["H", "4e", 0.1989, -0.0142, 0.4842], ["H", "4e", 0.2878, 0.1761, 0.429], ["H", "4e", 0.3442, 0.2006, 0.6755], ["H", "4e", 0.4108, 0.0967, 0.111], ["H", "4e", 0.4229, 0.0049, 0.5501], ["B", "4e", 0.2127, 0.6998, 0.2458], ["N", "4e", 0.151, 0.3934, 0.5461], ["F", "4e", 0.129, 0.6242, 0.1302], ["F", "4e", 0.0934, 0.7092, 0.7693], ["F", "4e", 0.2952, 0.5159, 0.3202], ["F", "4e", 0.3316, 0.636, 0.7619]], "relaxed_in": "r²SCAN+rVV10", "starting_structure": "a measured one from the Crystallography Open Database"}, "ground_state": {"method": "r²SCAN+rVV10", "program": "dft", "energy_above_hull_meV_per_atom": 162, "magnetic_order": "none"}, "notes_on_the_results": {"notes": ["Holes, whose edge lies at the zone-boundary point k = (0.5, 0, 0): 16.9 mₑ along b, 53 at 18° from the normal to the ab plane and 81 at 18° from a, with a harmonic mean of 33.1. Their density-of-states mass, with all bands and valleys, is 13.2 mₑ. At the edge's own wavevector, the next band lies 0.06 eV lower. Among the states within 0.1 eV of the edge, that vertical distance falls to zero.", "The remaining notes are on the crystal's structure and ground state.", "Its volume ends 7% smaller than in the measured structure from which it began. The calculation leaves out thermal and zero-point expansion."], "on_the_method": {"known_error": "We have no test on crystals of molecules or on bands as narrow as its electrons' and holes', whose masses depend strongly on the functional, and whose real carriers often hop as small polarons."}}, "run_times": {"this_property": ["r²SCAN+rVV10 single point with band energies, 4 runs (68 atoms, 18 k-points): from 14 s (bands at 28 k-points) to 1.9 min (bands at 320 k-points) on 16 vCPUs, summing to 3.5 min.", "BoltzTraP2, band interpolation and Boltzmann transport (68 atoms, 6 bands, 85 irreducible k-points): 2 s on 4 vCPUs (AMD EPYC).", "Together these used 56 vCPU-minutes."]}}